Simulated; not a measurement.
{"formula": "Y2Cu7Al", "space_group": "P-4m2", "property": "Bader charges", "method": {"name": "r²SCAN, with Bader's analysis of the density", "program": "our DFT code", "known_error": "In our tests on over 100 crystals, our DFT code's and VASP's mean charges of an element differed by 0.01 e in the median, and by about 0.3 e at most, in perchlorates, where our DFT code's match a calculation with all the electrons."}, "notes": ["Sites are numbered by element in the order of the structure's list, and are given only where an element's atoms differ by 0.05 e or more.", "A Bader charge is not an oxidation state: in a salt it's usually smaller, and in an alloy it also counts how the atoms share the space.", "Our own script averages the atoms' charges, and gives any maximum of the density on a bond between two like atoms of a non-metal or metalloid to those atoms.", "Electrons between the atoms, as in an electride, count as an atom's unless the density has a maximum there."], "values": {"mean_charges_e": {"Y": 1.74, "Cu": -0.68, "Al": 1.27}, "charges_of_unlike_sites_e": {"Cu1": -0.26, "Cu2": -0.27, "Cu3": -0.55, "Cu4": -1.2, "Cu5": -0.63}, "mean_basin_volumes_Å3": {"Y": 15.4, "Cu": 16.9, "Al": 10.5}}, "structure": {"cell": {"a": 3.826, "c": 10.879}, "sites": [["Y", "2g", 0, 0.5, 0.2434], ["Cu", "1a", 0, 0, 0], ["Cu", "1b", 0.5, 0.5, 0], ["Cu", "1c", 0.5, 0.5, 0.5], ["Cu", "2g", 0, 0.5, 0.6447], ["Cu", "2g", 0, 0.5, 0.8655], ["Al", "1d", 0, 0, 0.5]], "relaxed_in": "r²SCAN", "starting_structure": "a calculated one from the Alexandria database"}, "ground_state": {"method": "r²SCAN", "program": "our DFT code", "energy_above_hull_meV_per_atom": 82, "magnetic_order": "none"}, "run_times": {"this_property": ["Our DFT code, r²SCAN single point with Bader charges (10 atoms, 588 k-points): 1.9 min on 4 vCPUs (Intel Xeon)."]}}